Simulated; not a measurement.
{"formula": "KBS2O8", "space_group": "P4/ncc", "property": "relaxed structure and formation energy", "method": {"name": "r²SCAN", "program": "dft", "known_error": "On oxides and halides in our tests, it missed measured formation enthalpies by 0.07 eV per atom and volumes by 1% on average. Its competing phases and elements may have used one too. Put on one zero, their energies agreed within 0.13 meV per atom in nine of ten, but about one magnetic run in fifty ended in another state."}, "notes": ["A learned potential took the relaxation's first steps, and DFT finished it. No distortion of lower symmetry was looked for, except any that an order of spins or orbitals brings, so the crystal may be unstable against one.", "The hull is built from a list of measured and predicted phases of these elements, in the same method. Most of those were relaxed by a learned potential and then loosely by DFT, which in a few left the potential's cell as it was.", "A label such as O1 counts that element's sites, in the structure's order.", "Our list of phases has no other structure of this formula, so none was compared.", "The gap in r²SCAN is typically 20 to 30% too narrow, by our tests."], "values": {"formation_energy_eV_per_atom": -1.809, "energy_above_hull_meV_per_atom": 0, "cohesive_energy_eV_per_atom": 4.78, "band_gap_eV": 7.29, "gap_is_direct": true, "least_direct_gap_eV": 7.29, "density_g_per_cm3": 2.67, "volume_Å3_per_atom": 12.56, "magnetic_order": "none", "dimensions_of_bonding": 3, "is_polar": false, "nearest_neighbours_Å": {"S–O": 1.43, "B–O": 1.47, "K–O": 2.79}, "neighbours": {"K": "12 O (4 at 2.79, 4 at 2.89 and 4 at 3.34 Å) [distorted KO₁₂ cuboctahedron]", "B": "4 O at 1.47 Å", "S": "4 O (2 at 1.43 and 2 at 1.55 Å)", "O1": "1 S at 1.43 Å and 2 K at 2.79 and 2.89 Å", "O2": "1 B at 1.47 Å, 1 S at 1.55 Å (B–O–S 129°) and 1 K at 3.34 Å"}, "shortest_distances_of_other_pairs_Å": {"K–S": 3.67, "K–K": 3.72}, "lowest_mixture_of_other_formulas": [{"formula": "K3BS3O12", "space_group": "Ibca", "share_of_atoms": 0.452, "formation_energy_eV_per_atom": -1.912, "structure_is_from": "the Materials Project"}, {"formula": "B2S2O9", "space_group": "C2", "share_of_atoms": 0.309, "formation_energy_eV_per_atom": -1.733, "structure_is_from": "the Materials Project"}, {"formula": "KBS4O14", "space_group": "Cc", "share_of_atoms": 0.238, "formation_energy_eV_per_atom": -1.542, "structure_is_from": "the Materials Project"}], "energy_above_that_mixture_meV_per_atom": -41}, "structure": {"origin_choice": 2, "cell": {"a": 9.002, "c": 7.438}, "sites": [["K", "4c", 0.25, 0.25, 0.0654], ["B", "4b", 0.75, 0.25, 0], ["S", "8f", 0.0944, 0.9056, 0.25], ["O", "16g", 0.049, 0.1217, 0.8257], ["O", "16g", 0.118, 0.7188, 0.8905]], "relaxed_in": "r²SCAN", "before_relaxation": {"source": "a calculated one from the Materials Project", "space_group": "P4/ncc", "origin_choice": 2, "cell": {"a": 9.226, "c": 7.543}, "sites": [["K", "4c", 0.25, 0.25, 0.0637], ["B", "4b", 0.75, 0.25, 0], ["S", "8f", 0.0961, 0.9039, 0.25], ["O", "16g", 0.0457, 0.124, 0.8219], ["O", "16g", 0.1208, 0.717, 0.8915]]}}, "notes_on_the_results": {"notes": ["Through its 4 O, B shares corners with 4 S. Through its 4 O, S shares corners with 2 B. That count leaves out K.", "The formation energy is relative to bcc K, α-rhombohedral B, orthorhombic S₈ and O₂ molecules.", "The relaxed crystal is itself among the listed phases, one from the Materials Project, and the Materials Project or the COD lists a sample in its space group.", "No moments survive from a start with parallel spins.", "The band gap is direct, at Γ."]}, "run_times": {"relaxation_and_ground_state": ["The learned potential PET-MAD, first guess at the structure, which DFT may not use (48 atoms): 11 s on 4 vCPUs (Intel Xeon).", "r²SCAN single point, 2 runs (48 atoms): 12 s (72 k-points) and 13 s (3×3×3 k-mesh, spin-polarised) on 16 vCPUs (AMD EPYC).", "r²SCAN relaxation (48 atoms, 3×3×3 k-mesh, 6 steps): 15 s on 16 vCPUs (AMD EPYC).", "r²SCAN single point with band energies, 2 runs (48 atoms, 3×3×3 k-mesh): 7 s (bands at 3 k-points) and 17 s (bands at 27 k-points) on 16 vCPUs (AMD EPYC).", "Together these used 18 vCPU-minutes."]}}